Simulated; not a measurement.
{"series": "Capture at the levels of Al_Ga–Li_Ga in wurtzite GaN", "what_changes": "the charge", "about": "These values are gathered from the members' own records, and the series may have further members that aren't given here. A pair of members is compared in the methods that have both. The methods disagree on it if two put it in opposite orders, each by more than any stated margin, and it's otherwise too close to tell if one is within that margin. Signs are counted likewise. A percentage is null where the mean size is within the margin. Agreement between methods doesn't show that they're right.", "quantities": [{"quantity": "the level above the valence band, in eV", "methods_and_checks": ["DFT, in supercells of 120 to 224 sites, with the screened hybrid HSE06, r²SCAN with 1/ε∞ of exact exchange (DD-r²SCAN), the middle-range hybrid HISS and plain r²SCAN. Each has its own band edges and its own curves, along the line between the two charges' minima. A small v is a vacancy. HSE06's levels passed their lab check, missing 55 measured ones, mostly in Si, Ge and GaN, by 0.13 eV on average (10% of the gap), while HISS's and r²SCAN's failed it. HSE06's differences within a host missed by 0.14 eV, nearly their own mean size, its only three in oxides were about 0.4 eV too shallow, and no gate oxide or silicon nitride was checked."], "members": [{"member": "(+1/0)", "note": "Its own record has further notes. It's outside the gap in r²SCAN. The search for starts, in HSE06 or r²SCAN, met a state well under its own lowest Al_Ga–Li_Ga(+1), at this charge or another, in which the host had rearranged further or another defect had formed. That state wasn't taken as a start.", "HSE06": 0.05, "DD-r²SCAN": 0.32, "HISS": 0.41}, {"member": "(0/-1)", "note": "Its own record has further notes.", "HSE06": 0.6, "DD-r²SCAN": 0.88, "r²SCAN": 0.26}, {"member": "(-1/-2)", "note": "Its own record has further notes.", "HSE06": 1.16, "DD-r²SCAN": 1.45, "HISS": 1.59}]}, {"quantity": "the mean of the two charges' relaxation energies, in eV", "methods_and_checks": ["DFT, in supercells of 120 to 224 sites, with the screened hybrid HSE06, r²SCAN with 1/ε∞ of exact exchange (DD-r²SCAN), the middle-range hybrid HISS and plain r²SCAN. Each has its own band edges and its own curves, along the line between the two charges' minima. A small v is a vacancy. These missed their lab check: 20 in HSE06, mostly in GaN, were too large by 0.17 eV on average (53% of their mean), as an offset and not a factor, though changes within a host were good to 28%."], "members": [{"member": "(+1/0)", "note": "Its own record has further notes. HSE06's, DD-r²SCAN's and r²SCAN's rest on an extended curve.", "HSE06": 0.52, "DD-r²SCAN": 0.63, "HISS": 0.79, "r²SCAN": 0.24}, {"member": "(0/-1)", "note": "Its own record has further notes. HSE06's, DD-r²SCAN's and r²SCAN's rest on an extended curve.", "HSE06": 0.57, "DD-r²SCAN": 0.66, "HISS": 0.82, "r²SCAN": 0.25}, {"member": "(-1/-2)", "note": "Its own record has further notes. r²SCAN's rests on an extended curve.", "HSE06": 0.69, "DD-r²SCAN": 0.75, "HISS": 0.88, "r²SCAN": 0.48}], "agreement": {"margin": 0.03, "all methods": {"on_each_member's_sign": {"agree": 3, "disagree": 0}, "on_each_pair's_order": {"disagree": 0}}, "DD-r²SCAN against HSE06": {"on_each_member's_sign": {"agree": 3, "disagree": 0}, "on_each_pair's_order": {"disagree": 0}, "mean_difference": 0.0867, "mean_absolute_difference_as_percent_of_the_mean_size": 14.6, "mean_absolute_difference_in_changes_between_members_as_percent_of_their_mean_size": 29.4}, "HISS against HSE06": {"on_each_member's_sign": {"agree": 3, "disagree": 0}, "on_each_pair's_order": {"disagree": 0}, "mean_difference": 0.237, "mean_absolute_difference_as_percent_of_the_mean_size": 39.9, "mean_absolute_difference_in_changes_between_members_as_percent_of_their_mean_size": 47.1}, "r²SCAN against HSE06": {"on_each_member's_sign": {"agree": 3, "disagree": 0}, "on_each_pair's_order": {"disagree": 0}, "mean_difference": -0.27, "mean_absolute_difference_as_percent_of_the_mean_size": 45.5, "mean_absolute_difference_in_changes_between_members_as_percent_of_their_mean_size": 64.7}}}, {"quantity": "the classical barrier to capturing an electron, in eV, where the level is in the gap and the curves give one under 2.5", "methods_and_checks": ["DFT, in supercells of 120 to 224 sites, with the screened hybrid HSE06, r²SCAN with 1/ε∞ of exact exchange (DD-r²SCAN), the middle-range hybrid HISS and plain r²SCAN. Each has its own band edges and its own curves, along the line between the two charges' minima. A small v is a vacancy. These missed their lab check: half of 16 in HSE06 were 0.12 to 2.3 eV where the measured activation energy is under 0.09, so a high one doesn't show that the real capture is slow."], "members": [{"member": "(+1/0)", "note": "Its own record has further notes. HSE06's is not found, as the level stops moving. HISS's rests on an extended curve. In HSE06 the carrier moves to other atoms on the way to the conduction band, and the curves follow it."}, {"member": "(0/-1)", "note": "Its own record has further notes. HSE06's is 1.3 to 2.3, by where the extension begins. DD-r²SCAN's and HISS's rest on an extended curve. In HSE06 the range of the electron's barrier includes an extension from a point at which two orbitals seem to mix, which tends to be too high."}, {"member": "(-1/-2)", "note": "Its own record has further notes."}]}, {"quantity": "the classical barrier to capturing a hole, in eV, where the level is in the gap and the curves give one under 2.5", "methods_and_checks": ["DFT, in supercells of 120 to 224 sites, with the screened hybrid HSE06, r²SCAN with 1/ε∞ of exact exchange (DD-r²SCAN), the middle-range hybrid HISS and plain r²SCAN. Each has its own band edges and its own curves, along the line between the two charges' minima. A small v is a vacancy. These missed their lab check: half of 16 in HSE06 were 0.12 to 2.3 eV where the measured activation energy is under 0.09, so a high one doesn't show that the real capture is slow."], "members": [{"member": "(+1/0)", "note": "Its own record has further notes. HSE06's and DD-r²SCAN's rest on an extended curve.", "DD-r²SCAN": 0.04, "HISS": 0.04}, {"member": "(0/-1)", "note": "Its own record has further notes. HSE06's, DD-r²SCAN's, HISS's and r²SCAN's rest on an extended curve.", "HSE06": 0.01, "DD-r²SCAN": 0.05, "HISS": 0.03, "r²SCAN": 0.0}, {"member": "(-1/-2)", "note": "Its own record has further notes. HSE06's, HISS's and r²SCAN's rest on an extended curve.", "r²SCAN": 0.08}]}]}